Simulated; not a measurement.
{"formula": "Sc4Al3Sn", "space_group": "Pmm2", "property": "optical response and colour of a metal", "method": {"name": "r²SCAN", "program": "dft", "known_error": "In our tests on 21 metals, its reflectance near 633 nm missed the measured one by 4 percentage points in the median, but by 19 to 28 in copper, TiN and AuAl₂, and in an earlier test by 38 in VN."}, "notes": ["The spectrum is that of independent particles, without local fields or spin–orbit coupling. The free electrons' damping isn't calculated, but taken as 0.1 eV. The transitions between bands are smeared by 0.1 eV, and their lifetimes, which would smooth peaks and dips, are left out.", "A reflectance is a flat surface's at normal incidence, and the colour is that of its mirror reflection in daylight. They and ε are means over polarisations. The film is free-standing and has that mean ε, and the sunlight is AM1.5G. The sphere is far smaller than the wavelength, and a value for a range is a mean over photon energy.", "The lowest plasmon is taken as the first energy at which ε₁ rises through zero with an ε₂ under 2, or under 5 if that zero is sharp. The strongest peak of energy loss can lie far higher. Over 8 eV ε₁ often grazes zero, so the plasmon can be many eV wide, and another zero could have counted. Its energy hasn't been tested against measurement."], "structure": {"cell": {"a": 4.014, "b": 4.152, "c": 10.521}, "sites": [["Sc", "1a", 0, 0, 0], ["Sc", "1b", 0, 0.5, 0.5037], ["Sc", "1c", 0.5, 0, 0.2819], ["Sc", "1d", 0.5, 0.5, 0.7709], ["Al", "1a", 0, 0, 0.7194], ["Al", "1b", 0, 0.5, 0.2279], ["Al", "1c", 0.5, 0, 0.5617], ["Sn", "1d", 0.5, 0.5, 0.0545]], "relaxed_in": "r²SCAN", "starting_structure": "a guess, made by putting other elements into a known structure and scaling its cell"}, "values": {"unscreened_plasma_energy_of_free_electrons_eV": 3.06, "least_unscreened_plasma_energy_over_polarisations_eV": 2.48, "polarisation_of_plasmon_and_onset": "along a", "lowest_plasmon_eV": 13.89, "interband_onset_eV": null, "reflectance_percent": {"450 nm": 42, "550 nm": 47, "633 nm": 48, "650 nm": 48}, "permittivity_at_633_nm": {"ε1": 0.59, "ε2": 14}, "interband_ε2": {"0.5 eV": 55, "0.75 eV": 31, "1 eV": 20, "1.25 eV": 18, "1.5 eV": 17, "2 eV": 14, "3 eV": 8.8, "5 eV": 12}, "colour_CIELAB": {"L*": 74, "a*": -2, "b*": 5, "C*": 5}, "sunlight_absorbed_by_an_opaque_piece_percent": 48, "daylight_through_a_10_nm_film_percent": 32, "width_of_hyperbolic_range_eV": 0.0, "absorption_of_a_small_sphere_in_water_um2_per_um3": {"400 to 700 nm": 21, "700 to 1350 nm": 7.6}, "mean_interband_ε2_from_800_to_2500_nm": 25}, "ground_state": {"method": "r²SCAN", "program": "dft", "energy_above_hull_meV_per_atom": 125, "magnetic_order": "none"}, "notes_on_the_results": {"notes": ["The free electrons' plasma energy is 3.06 eV (3.9 along a, 2.5 along b and 2.6 along c). The plasmon is given for light polarised along a, where the crystal conducts best. That polarisation's ε₁ first rises through zero at 1.63 eV, but with an ε₂ of 13 that is too damped to count as a plasmon. The lowest zero that is sharp, or has little loss, is the plasmon at 13.89 eV.", "Up to 8 eV, the mean ε₂ of the transitions between bands has a local peak of 14 at 5.2 eV. For light polarised along a, the ε₂ of the transitions between bands is already over 1 at 0.3 eV, the lowest energy that is looked at, so no onset is given. A clear window, in which it stays under 1 just above the plasmon, is looked for only where the plasmon lies under 5 eV.", "At 633 nm, by axis, ε is 2.3 + 14i along a, 3.2 + 14i along b and −3.7 + 14i along c. Depending on the polarisation, it reflects 45% along a, 44% along b and 54% along c, a contrast of 10 points.", "Between 0.5 and 5 eV, a small sphere of it in water absorbs with its most prominent peak at 3.24 eV, where its cross-section for each volume is 33 μm² per μm³ and ε is 1.3 + 5.5i for the polarisation that absorbs most. The sphere's plasmon needs ε₁ near −3.5 and a small ε₂.", "From 1.13 eV to 2.94 eV, ε₁ is negative for one polarisation and positive for another. But to count as hyperbolic it has to be larger in size than ε₂ in both, and no such range is 0.05 eV wide. Within that stretch it comes nearest at 1.71 eV, where ε is 1.1 + 13i along a, 4.3 + 15i along b and −5.8 + 21i along c."]}, "run_times": {"this_property": ["r²SCAN single point with independent-particle optics (8 atoms, 336 k-points, 168-point k-mesh for the optics, 106 bands, k·p interpolation between the k-points): 68 s on 4 vCPUs (AMD EPYC)."]}}